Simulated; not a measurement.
{"material": "amorphous HfSiO₄ on Si", "family": "amorphous insulators on silicon, germanium and other cubic channels", "design": {"channel": "Si", "host": "Hf", "guest": "Si", "share": 0.5, "nitrogen": 0}, "what": "one cell of amorphous HfSiO₄", "formula": "Hf18O72Si18", "method": "Quenched from the melt with the learned potential PET-MAD, which also gave the vibrations, and relaxed with its cell in r²SCAN (our DFT code). The gap with vibrations is from one snapshot, so its difference from the gap at rest is noisy. A gap is at Γ. It passes over one filled level for every 20 anions, and up to as many empty ones that are spread over fewer than ten atoms. The optical permittivity is from r²SCAN in VASP.", "check_against_measurements": {"summary": "This method failed its check, against internal photoemission from one group on 12 channels and photoemission from seven groups on silicon. Between channels, a change in the insulator's conduction edge over the channel's valence edge was 0.68 eV off (root mean square), where 0.5 was allowed and predicting no change gives 0.70. A change of insulator was 0.69 eV off for electrons, against 0.64, and 0.87 for holes, against 0.92. Without silica, both were about twice as far off as predicting no change. Against internal photoemission, the conduction edges of insulators other than silica lay 0.5 eV too low on silicon, on average, and 0.5 eV too high on germanium. Barriers for holes were 0.7 eV too high on average, and Al₂O₃'s and HfO₂'s on silicon 0.9 to 2.3 eV too high. Nine of the alloy channels weren't compared, SiGe among them. The channel's gap, which the barrier for electrons subtracts, is unchecked, as are the density, the permittivity and the bonds.", "properties": {}}, "caveats": ["By our own rule, a cell is partly crystallised if its cations' strongest Bragg peak is over half a perfect crystal's. Glassy ones have 0.15 to 0.4 of it, and some lie between.", "The hybrid's gaps of these glasses can miss those of real films by about 2 eV either way. Silica's is 9.9 eV against a measured 8.9 (Afanas'ev and Stesmans, 2000)."], "quench_ps": 14.1, "partly_crystallised": false, "density_g_cm3": 5.177, "optical_permittivity_zz": 2.987, "gap_ev": {"r2scan": 5.038, "hse06": 6.16, "dielectric_dependent_pbe0": 7.761, "dielectric_dependent_pbe0_with_vibrations": 7.641}, "cations": {"Hf": {"anions_around": 6.056, "median_bond_angstrom": 2.114}, "Si": {"anions_around": 4.0, "median_bond_angstrom": 1.624}}, "largest_force_left_ev_angstrom": 0.033, "structure_from_learned_potential": {"lattice_angstrom": [[11.693, 0.0, 0.0], [0.0, 11.693, 0.0], [0.0, 0.0, 11.693]], "sites_fractional": [["O", 0.7951, 0.3524, 0.755], ["O", 0.5184, 0.7242, 0.3055], ["O", 0.8848, 0.1276, 0.3825], ["O", 0.1241, 0.1324, 0.7132], ["O", 0.6901, 0.8258, 0.3744], ["O", 0.3147, 0.9494, 0.1977], ["Si", 0.8296, 0.8026, 0.3982], ["Si", 0.8041, 0.3204, 0.8917], ["Si", 0.0889, 0.6654, 0.5972], ["O", 0.5718, 0.3908, 0.3082], ["Si", 0.733, 0.1048, 0.0223], ["O", 0.8361, 0.6991, 0.4895], ["O", 0.2704, 0.2861, 0.4183], ["Si", 0.4927, 0.4615, 0.8767], ["Si", 0.2769, 0.159, 0.9623], ["O", 0.5217, 0.9982, 0.5781], ["Hf", 0.4671, 0.0659, 0.1462], ["O", 0.7674, 0.4384, 0.9574], ["O", 0.7633, 0.594, 0.7863], ["O", 0.6222, 0.5859, 0.1286], ["Hf", 0.0764, 0.7055, 0.3012], ["Hf", 0.3772, 0.9218, 0.5616], ["Hf", 0.2816, 0.8434, 0.0611], ["O", 0.0704, 0.2939, 0.3152], ["O", 0.1254, 0.3999, 0.8155], ["O", 0.5411, 0.9539, 0.2572], ["Hf", 0.8067, 0.7204, 0.6662], ["O", 0.2815, 0.9777, 0.689], ["O", 0.1401, 0.1585, 0.9756], ["O", 0.1598, 0.7356, 0.1135], ["Hf", 0.8295, 0.5018, 0.4279], ["O", 0.6726, 0.0045, 0.7482], ["O", 0.3989, 0.457, 0.1611], ["O", 0.8893, 0.9134, 0.4497], ["Si", 0.1616, 0.2101, 0.3784], ["O", 0.9837, 0.3118, 0.118], ["Hf", 0.5843, 0.7159, 0.0015], ["O", 0.777, 0.662, 0.9984], ["O", 0.9372, 0.0709, 0.6005], ["Hf", 0.5174, 0.5407, 0.2497], ["O", 0.7851, 0.9996, 0.947], ["O", 0.4689, 0.3257, 0.5091], ["O", 0.2968, 0.2895, 0.0204], ["Si", 0.8604, 0.0441, 0.488], ["Si", 0.6513, 0.9716, 0.6155], ["Hf", 0.9702, 0.4174, 0.7238], ["Hf", 0.0444, 0.4539, 0.2277], ["O", 0.6774, 0.8333, 0.5972], ["O", 0.6024, 0.0718, 0.0526], ["O", 0.4319, 0.7717, 0.0545], ["Si", 0.2618, 0.1137, 0.7117], ["O", 0.3618, 0.4787, 0.8406], ["Hf", 0.0672, 0.6284, 0.0075], ["Si", 0.3351, 0.3059, 0.5414], ["O", 0.677, 0.7958, 0.1529], ["O", 0.1321, 0.8717, 0.3015], ["O", 0.9507, 0.5411, 0.8866], ["O", 0.2875, 0.4117, 0.6138], ["O", 0.1875, 0.1037, 0.2916], ["O", 0.8042, 0.1391, 0.1359], ["O", 0.6559, 0.6204, 0.6061], ["O", 0.6284, 0.8404, 0.8991], ["Si", 0.2277, 0.9693, 0.3065], ["Hf", 0.0865, 0.3211, 0.9775], ["O", 0.7212, 0.5875, 0.3257], ["O", 0.3036, 0.964, 0.4215], ["O", 0.8908, 0.7626, 0.2793], ["O", 0.9422, 0.3025, 0.884], ["O", 0.2073, 0.6943, 0.6692], ["O", 0.4506, 0.2313, 0.1649], ["O", 0.1242, 0.4677, 0.0629], ["Hf", 0.2334, 0.5127, 0.7428], ["Si", 0.7275, 0.9214, 0.8473], ["O", 0.1109, 0.1489, 0.4907], ["O", 0.5428, 0.5873, 0.9058], ["O", 0.732, 0.2159, 0.9373], ["O", 0.6776, 0.4057, 0.5083], ["O", 0.3141, 0.1618, 0.8293], ["O", 0.4386, 0.7668, 0.5494], ["O", 0.2285, 0.8759, 0.9069], ["Si", 0.4133, 0.3408, 0.0867], ["O", 0.8498, 0.3739, 0.3101], ["O", 0.994, 0.2906, 0.6212], ["Hf", 0.6898, 0.4648, 0.6733], ["O", 0.729, 0.0476, 0.5297], ["Si", 0.8159, 0.5621, 0.9121], ["O", 0.325, 0.1842, 0.6097], ["O", 0.5019, 0.3711, 0.9832], ["O", 0.0998, 0.7055, 0.4681], ["O", 0.563, 0.4136, 0.7673], ["O", 0.8594, 0.5009, 0.6033], ["Si", 0.5994, 0.8321, 0.2625], ["Hf", 0.7864, 0.651, 0.1767], ["Si", 0.5542, 0.4097, 0.4427], ["Hf", 0.8983, 0.2281, 0.2467], ["O", 0.1806, 0.6339, 0.8744], ["Hf", 0.1266, 0.7849, 0.8112], ["O", 0.1634, 0.566, 0.2673], ["O", 0.9913, 0.7358, 0.6717], ["O", 0.0778, 0.5301, 0.6352], ["O", 0.508, 0.5452, 0.4387], ["O", 0.8189, 0.8416, 0.7806], ["O", 0.9479, 0.5886, 0.1398], ["Hf", 0.5763, 0.7078, 0.4847], ["O", 0.3506, 0.0576, 0.02], ["Si", 0.04, 0.1625, 0.6079], ["O", 0.0106, 0.767, 0.9247], ["O", 0.9703, 0.5547, 0.3556]]}, "structure_after_r2scan": {"lattice_angstrom": [[11.663, -0.249, 0.117], [-0.249, 11.345, 0.02], [0.117, 0.02, 11.812]], "sites_fractional": [["O", 0.799, 0.3529, 0.7561], ["O", 0.5225, 0.7187, 0.3062], ["O", 0.8589, 0.1382, 0.3891], ["O", 0.1066, 0.1321, 0.7146], ["O", 0.6935, 0.8274, 0.3752], ["O", 0.3283, 0.945, 0.2159], ["Si", 0.8327, 0.8106, 0.3951], ["Si", 0.8037, 0.3228, 0.8924], ["Si", 0.099, 0.683, 0.5901], ["O", 0.579, 0.3751, 0.3072], ["Si", 0.729, 0.0995, 0.0205], ["O", 0.8403, 0.7008, 0.4815], ["O", 0.2598, 0.2966, 0.4318], ["Si", 0.4946, 0.459, 0.8788], ["Si", 0.2711, 0.1481, 0.9685], ["O", 0.4924, 0.9671, 0.6076], ["Hf", 0.4708, 0.0607, 0.1531], ["O", 0.7688, 0.4442, 0.9553], ["O", 0.7612, 0.5968, 0.7815], ["O", 0.6316, 0.5825, 0.1271], ["Hf", 0.0788, 0.7068, 0.2913], ["Hf", 0.3455, 0.8795, 0.578], ["Hf", 0.2929, 0.8525, 0.0657], ["O", 0.0675, 0.288, 0.3128], ["O", 0.1281, 0.3972, 0.8134], ["O", 0.5524, 0.9596, 0.2649], ["Hf", 0.813, 0.7225, 0.6585], ["O", 0.2455, 0.965, 0.6981], ["O", 0.1338, 0.1458, 0.9814], ["O", 0.163, 0.7406, 0.1098], ["Hf", 0.8299, 0.5074, 0.4255], ["O", 0.6687, 0.0055, 0.7477], ["O", 0.4059, 0.4546, 0.1622], ["O", 0.8817, 0.9247, 0.4592], ["Si", 0.1567, 0.2119, 0.3843], ["O", 0.9869, 0.3015, 0.1166], ["Hf", 0.5891, 0.719, 0.007], ["O", 0.7847, 0.6733, 0.9949], ["O", 0.9077, 0.0907, 0.6072], ["Hf", 0.5298, 0.5323, 0.2527], ["O", 0.7893, 0.0024, 0.9405], ["O", 0.4699, 0.3058, 0.5078], ["O", 0.2968, 0.2824, 0.0247], ["Si", 0.8351, 0.0535, 0.4958], ["Si", 0.629, 0.9627, 0.6232], ["Hf", 0.9745, 0.4299, 0.7227], ["Hf", 0.0419, 0.4537, 0.2179], ["O", 0.6693, 0.8262, 0.5996], ["O", 0.5975, 0.056, 0.0462], ["O", 0.4414, 0.7817, 0.0644], ["Si", 0.2434, 0.1077, 0.7169], ["O", 0.3619, 0.4756, 0.8527], ["Hf", 0.0732, 0.6406, 0.9924], ["Si", 0.335, 0.3026, 0.5469], ["O", 0.6833, 0.8016, 0.1547], ["O", 0.1274, 0.8803, 0.2967], ["O", 0.9513, 0.5544, 0.8753], ["O", 0.3063, 0.4158, 0.6207], ["O", 0.2065, 0.1074, 0.3059], ["O", 0.7955, 0.1332, 0.1357], ["O", 0.6654, 0.6091, 0.5951], ["O", 0.6324, 0.8361, 0.8941], ["Si", 0.2346, 0.968, 0.3184], ["Hf", 0.0857, 0.3145, 0.9761], ["O", 0.723, 0.5872, 0.3208], ["O", 0.2948, 0.9432, 0.4379], ["O", 0.8942, 0.7754, 0.2761], ["O", 0.9412, 0.3061, 0.8868], ["O", 0.2181, 0.7437, 0.6459], ["O", 0.4546, 0.2283, 0.1654], ["O", 0.1198, 0.4721, 0.0501], ["Hf", 0.2427, 0.509, 0.7484], ["Si", 0.7313, 0.9235, 0.8402], ["O", 0.0941, 0.1423, 0.4903], ["O", 0.5467, 0.5882, 0.9101], ["O", 0.7256, 0.2173, 0.941], ["O", 0.6833, 0.3912, 0.506], ["O", 0.3023, 0.1483, 0.834], ["O", 0.4341, 0.7386, 0.5473], ["O", 0.2567, 0.8758, 0.9084], ["Si", 0.4157, 0.3366, 0.0869], ["O", 0.8525, 0.3793, 0.2984], ["O", 0.0032, 0.3043, 0.6183], ["Hf", 0.6923, 0.4559, 0.6699], ["O", 0.7001, 0.0453, 0.5299], ["Si", 0.816, 0.5725, 0.9054], ["O", 0.3111, 0.179, 0.6159], ["O", 0.5048, 0.3644, 0.9818], ["O", 0.1067, 0.7066, 0.4579], ["O", 0.5611, 0.4129, 0.7666], ["O", 0.8672, 0.5073, 0.601], ["Si", 0.6052, 0.8338, 0.2653], ["Hf", 0.7933, 0.6565, 0.1724], ["Si", 0.5603, 0.3919, 0.4408], ["Hf", 0.8905, 0.2241, 0.2467], ["O", 0.1854, 0.6473, 0.8526], ["Hf", 0.146, 0.8147, 0.8027], ["O", 0.1654, 0.564, 0.2599], ["O", 0.9956, 0.7449, 0.661], ["O", 0.0972, 0.5469, 0.6412], ["O", 0.5156, 0.5294, 0.4381], ["O", 0.8234, 0.848, 0.7709], ["O", 0.9553, 0.599, 0.1332], ["Hf", 0.5777, 0.7003, 0.4847], ["O", 0.3426, 0.0492, 0.0329], ["Si", 0.0277, 0.1671, 0.6087], ["O", 0.0275, 0.7878, 0.9167], ["O", 0.9694, 0.5599, 0.346]]}, "run_times": ["r²SCAN and HSE06 on the channel's crystal in our DFT code (8 atoms): 26 s on 16 vCPUs (Intel Xeon).", "melt, quench and vibrations of the glass with PET-MAD, 6 runs (108 atoms): 848 to 2,033 s each on 4 vCPUs (AMD EPYC, Intel Xeon).", "r²SCAN relaxation of the glass in our DFT code, 6 runs (108 atoms): 125 to 521 s each on 16 vCPUs (AMD EPYC, Intel Xeon).", "levels of the glass in our DFT code, once with HSE06 and twice with dielectric-dependent PBE0, 6 runs (108 atoms): 339 to 556 s each on 16 vCPUs (AMD EPYC).", "melt and quench of the insulator on the channel with PET-MAD, 10 runs (224 atoms): 469 to 1,367 s each on 16 vCPUs (AMD EPYC, Intel Xeon).", "r²SCAN relaxation of the stack in our DFT code, 10 runs (224 atoms): 156 to 368 s each on 16 vCPUs (AMD EPYC, Intel Xeon)."]}